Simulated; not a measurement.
{"formula": "Co2HfGa", "space_group": "Fm-3m", "property": "surface energy and work function", "of": {"face": "(1 0 0)", "terminations": ["2 Co, with HfGa at 1.47 Å beneath it as cut", "HfGa, with 2 Co at 1.47 Å beneath it as cut"]}, "method": {"name": "r²SCAN on a slab", "program": "dft", "known_error": "In our r²SCAN tests on four faces of Fe and Ni, work functions were 0.25 to 1.0 eV too low, and Fe's mean surface energy matched measurement; other magnets' are untested."}, "notes": ["The slab was started in the crystal's magnetic order, and no other was tried at the face.", "The surface stress is rough: in our test on one face of a metal, it went from 0.8 to 1.9 N/m with the mesh and the thickness.", "The moments are sizes, for each element's outermost atoms, however deep those lie. Each is within a sphere whose radius is about 0.4 of its atom's shortest bond, so a change in that bond at the face changes the value by that alone.", "The cut breaks 21.6 Co–Ga (2.61 Å), 21.6 Co–Hf (2.61 Å), 10.8 Co–Co (2.94 Å) and 10.8 Hf–Ga (2.94 Å) bonds per nm², for the two new faces together.", "The slab's two sides differ, so its energy and stress are their means, and any pair of numbers is in the order of the terminations.", "The slab is bare and stoichiometric. A learned potential (PET-OMat) chose its cut and starting positions, from which r²SCAN relaxed it, with its middle held. A reconstruction may have been missed, and no other thickness was tried.", "The values leave out spin–orbit coupling.", "The remaining notes are on the crystal's structure and ground state.", "r²SCAN can give a metal moments that are too large, or that the real one lacks, and can choose the wrong order."], "caution": "The crystal's structure or ground state is in some doubt; see the notes after the results.", "values": {"mean_surface_energy_J_per_m2": 2.59, "work_function_eV": [4.3, 3.44], "mean_tensile_surface_stress_averaged_over_directions_N_per_m": 3.5, "outer_atoms_move_out_from_slab_middle_A": [{"Co": -0.06}, {"Hf": 0.04, "Ga": -0.04}], "moment_within_spheres_of_topmost_atoms_μB": [{"Co": 1.54}, {"Co": 1.39}], "their_moment_within_spheres_in_the_crystal_μB": [{"Co": 1.21}, {"Co": 1.21}]}, "structure": {"cell": {"a": 6.02}, "sites": [["Co", "8c", 0.25, 0.25, 0.25], ["Hf", "4a", 0, 0, 0], ["Ga", "4b", 0.5, 0.5, 0.5]], "relaxed_in": "r²SCAN", "starting_structure": "a calculated one from the Materials Project", "slab": {"atoms": 16, "thickness_A": 11.8, "surface_cell": {"a": 4.31, "b": 4.31, "gamma": 90.0}}}, "ground_state": {"method": "r²SCAN", "program": "dft", "energy_above_hull_meV_per_atom": 0, "magnetic_order": "antiferromagnetic"}, "notes_on_the_results": {"notes": ["Another cut of this face gives 2.61 J/m².", "The remaining notes are on the crystal's structure and ground state.", "In its magnetic order, a distortion strains the crystal by up to 2.4%, which is averaged out in the structure that is given."]}, "run_times": {"this_property": ["The learned potential PET-OMat, first guess at the structure, which DFT may not use (8 atoms): 7 s on 4 vCPUs (Intel Xeon).", "The learned potential PET-OMat, screening and relaxations of candidate slabs, 3 runs (at most 96 atoms): from 29 s (1 face) to 67 s (8 faces) on 16 vCPUs, summing to 2.2 min.", "r²SCAN relaxation in a fixed cell, 6 runs (spin-polarised, cell with vacuum): from 25 s (16 atoms, 81 k-points, 4 steps) to 3.5 min (32 atoms, 36 k-points, 8 steps) on 16 vCPUs (AMD EPYC), summing to 14 min.", "r²SCAN single point, 11 runs (spin-polarised): from 17 s (8 atoms, 2,028 k-points) to 5.9 min (48 atoms, 52 k-points, cell with vacuum) on 16 vCPUs (AMD EPYC), summing to 19 min.", "Together these used 9.5 vCPU-hours.", "These runs were for 6 cuts of its faces together."]}}